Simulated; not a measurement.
{"formula": "CuAgIn4", "space_group": "I4/mcm", "property": "electric field gradients and quadrupole couplings", "method": {"name": "r²SCAN", "program": "dft", "known_error": "In our tests on 74 crystals, 83 quadrupole couplings of various elements lay typically 10% from the measured ones, and within 25% four times in five, though small ones can be far off."}, "notes": ["The gradients are for atoms at rest. Vzz is the tensor's principal value of largest size. A coupling is the size of eQVzz/h, for the isotope's tabulated quadrupole moment Q (Stone, IAEA, INDC(NDS)-0833, 2021).", "Spin–orbit coupling is left out, which can move the gradients at and beside In. In our tests it moved some heavy elements' by next to nothing, and Bi's in Bi₂Se₃ by over half."], "caution": "Some of these results are doubtful; see the notes after them.", "values": {"sites": {"Cu": {"Vzz_1e21_V_per_m2": -1.14, "asymmetry": 0.0, "Vzz_axis": "along c (towards a neighbouring Ag)", "isotope": "63Cu", "quadrupole_coupling_size_MHz": 6.07, "highest_NQR_line_MHz": 3.04}, "Ag": {"Vzz_1e21_V_per_m2": -4.22, "asymmetry": 0.0}, "In": {"Vzz_1e21_V_per_m2": 4.57, "asymmetry": 0.18, "isotope": "115In", "quadrupole_coupling_size_MHz": 85.3, "highest_NQR_line_MHz": 14.2}}}, "structure": {"cell": {"a": 6.734, "c": 11.208}, "sites": [["Cu", "4a", 0, 0, 0.25], ["Ag", "4c", 0, 0, 0], ["In", "16l", 0.1593, 0.6593, 0.1367]], "relaxed_in": "r²SCAN", "starting_structure": "a calculated one from the Alexandria database"}, "ground_state": {"method": "r²SCAN", "program": "dft", "energy_above_hull_meV_per_atom": 40, "magnetic_order": "none"}, "notes_on_the_results": {"notes": ["At Cu, a coarser mesh of k-points changes the gradient by 9%.", "By Löwdin's projections, Cu's d orbitals hold 9.75 electrons, and dxy + dx²−y² − (dxz + dyz)/2 − dz² is −0.02, with z along the axis of Vzz. These counts move charge from anions to cations, so they compare only between sites with like neighbours, and to about 0.03 electron. A positive imbalance makes Vzz more positive, but uneven p orbitals, which aren't counted, often outweigh it.", "At Ag and In, a coarser mesh of k-points may change the gradient by up to a quarter, or by 0.04 × 10²¹ V/m² where it is small."]}, "run_times": {"this_property": ["r²SCAN single point with electric field gradients (12 atoms, 800 k-points): 13 s on 16 vCPUs (AMD EPYC).", "r²SCAN single point with electric field gradients (12 atoms, 432 k-points): 26 s on 4 vCPUs (AMD EPYC).", "r²SCAN single point (12 atoms, 432 k-points): 24 s on 4 vCPUs (AMD EPYC).", "Together these used 6.8 vCPU-minutes."]}}